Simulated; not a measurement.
{"step": "a step that breaks O107–Hf172 and O115–H236 and forms Si95–H236 and Si97–Cl235, which the search gave in place of Si• + HCl → Si–Cl + H", "site": "a dangling bond on Si, backed by two Si and one O", "place": "0.7 Å into the Si from interface 1, the upper (001) face of Si under HfSiO₄", "stack": "HfSiO₄ on Si(001)", "model": "The clean cell has 234 atoms and is 10.9 × 10.9 Å in the plane. It repeats 17 Å of Si and 16 Å of amorphous HfSiO₄, with no vacuum. The cell is a periodic stack of 17 Å of Si(001), at its own r²SCAN lattice in the plane, and 16 Å of amorphous HfSiO₄, of about 5.5 g/cm³. The channel's two faces have 24 Si–O and 4 Si–H bonds, and 2 Si–Si between their own atoms. The film has just enough oxygen to close every shell. The learned potentials NEP89 and PET-MAD melted the film and cooled it over about 160 ps, with restraints that kept the faces' chosen bonds, the layers and a small dipole, and kept it from crystallising. It was chosen from several such quenches for a clean gap and a weak field in the channel, in r²SCAN. r²SCAN made and undid 24 defects in it, to let it settle, and relaxed its atoms and its period. A real interface has many local structures, and this is only one model.", "method": "Plane-wave PAW DFT in our DFT code, with waves that fade out about a cutoff of 510 eV and end at 561, the one k-point (¼, ¼, ¼) and 0.01 eV of Gaussian smearing. A model of springs sketched routes for this step, with its possible partners and the sides from which they meet. A learned potential followed those, and proposed 4 routes. The meta-GGA r²SCAN took a single point at each one's top, and relaxed the ends of each, with all atoms free in a fixed lattice. It ran a climbing-image nudged elastic band of five inner images on 2 of them, and the one with about the lowest top is given, with a preference for the named bonds and for low ends. The screened hybrid HSE06 then relaxed that route's ends and band again. The values in the double range-separated hybrid HISS and the long-range corrected hybrid LC-ωPBE are single points on HSE06's structures. The values in r²SCAN+rVV10 and the GGA RPBE are single points on r²SCAN's structures. The periodic images of each stage's fitted dipole are removed by this study's own model of layered dielectrics. Every functional's start, top and end were solved with a search for lower electronic states. This is one step at one site of one model, and another mechanism can be lower. The energies have no vibrations, tunnelling or temperature.", "known_errors": "Against 10 measured activation energies of H₂'s reaction with dangling bonds and of the H's loss, with zero-point terms, HSE06 was 0.35 eV off on average (16% of their size). That missed our marks, but beat predicting no change between like cases. The others' mean misses were: HISS 0.36 eV (17%), r²SCAN 0.39 eV (18%). At the Si and Ge of a channel, its barriers counted from H₂ in the gas were on average 0.33 eV too low (21%), and its energies to free an H atom 0.48 eV too high (18%). Some of the measured barriers count from H₂ dissolved in the oxide, which could move that first error by 0.1 eV (6%) either way. Those are all in Si, SiGe, SiC or SiO₂, and no other material's, passivant's or step's energy was checked. In 162 cases drawn at random, a wider search from another seed found a top over 0.1 eV lower in r²SCAN for 11, by up to 1.05 eV (65% of its barrier). In 124 cases, VASP's r²SCAN barrier on the same structures differed by 0.01 eV on average (0.9%). A site alone was relaxed once from the clean stack's structure, with no search for lower forms. ", "notes": ["The path was begun for the named step, so a more direct one between these ends can be much lower.", "In HSE06 the step between the relaxed ends differs from its name, as Cl235–H236 is parted at both ends.", "In HSE06 and r²SCAN the start reacted as it relaxed, so it was relaxed again with Si97–Cl235 held apart, at about a learned potential's distance. It is no minimum, and energies that count from it depend on that distance.", "In HSE06 and r²SCAN the H that is given off ends bonded to Si95, and not as a free atom.", "The two paths differ in whether Cl235–H236 changes, so some of the functionals' spread may come from that."], "conventions": "The reaction energy is the end's less the start's. Each is this route's own local minimum, with the reactants or the products side by side, and their lowest form can lie well under it. Atoms keep their numbers in the clean stack, but for added ones and the site's own H, which follow those, and z runs across the layers. Each near atom is given in one periodic image, so a bond may cross the cell's edge. An IAO charge is an atom's charge in our DFT code's intrinsic atomic orbitals.", "bonds_in_HSE06": {"broken": ["O107–Hf172", "O115–H236"], "formed": ["Si95–H236", "Si97–Cl235"]}, "barrier_eV": {"HSE06": 0.48, "HISS": 0.58, "LC-ωPBE": 0.7, "r²SCAN": 0.4, "r²SCAN+rVV10": 0.41, "RPBE": 0.35}, "reverse_barrier_eV": {"HSE06": 1.27, "HISS": 1.41, "LC-ωPBE": 1.52, "r²SCAN": 1.27, "r²SCAN+rVV10": 1.25, "RPBE": 1.11}, "reaction_energy_eV": {"HSE06": -0.79, "HISS": -0.83, "LC-ωPBE": -0.82, "r²SCAN": -0.88, "r²SCAN+rVV10": -0.84, "RPBE": -0.76}, "eV over the neutral dangling bond alone and HCl in the gas": {"start": {"HSE06": 0.83, "HISS": 0.82, "LC-ωPBE": 0.88, "r²SCAN": 0.64, "r²SCAN+rVV10": 0.31, "RPBE": 1.4}, "top": {"HSE06": 1.31, "HISS": 1.4, "LC-ωPBE": 1.57, "r²SCAN": 1.03, "r²SCAN+rVV10": 0.72, "RPBE": 1.74}, "end": {"HSE06": 0.04, "HISS": -0.01, "LC-ωPBE": 0.06, "r²SCAN": -0.24, "r²SCAN+rVV10": -0.53, "RPBE": 0.63}}, "eV over the neutral passivated site alone and a free H atom": {"start": {"HSE06": 0.15, "HISS": 0.26, "LC-ωPBE": 0.37, "r²SCAN": 0.04, "r²SCAN+rVV10": -0.05, "RPBE": 0.15}, "top": {"HSE06": 0.63, "HISS": 0.84, "LC-ωPBE": 1.07, "r²SCAN": 0.44, "r²SCAN+rVV10": 0.36, "RPBE": 0.49}, "end": {"HSE06": -0.64, "HISS": -0.57, "LC-ωPBE": -0.45, "r²SCAN": -0.83, "r²SCAN+rVV10": -0.89, "RPBE": -0.62}}, "reaction_energy_between_the_separated_parts_eV": {"HSE06": 0.68, "HISS": 0.55, "LC-ωPBE": 0.5, "r²SCAN": 0.59, "r²SCAN+rVV10": 0.36, "RPBE": 1.25}, "agreement_of_the_functionals": {"spread_of_the_barrier": "0.35 eV, or 73% of HSE06's barrier", "all_give_the_reaction_energy_one_sign": true}, "paths": {"HSE06": {"distance_along_it_angstrom": [0.0, 0.6, 1.96, 2.07, 3.46, 4.35, 5.17], "uncorrected_energy_eV": [0.0, 0.15, 0.07, 0.08, 0.47, -0.72, -0.8], "lengths_angstrom": {"Si95–H236": [3.18, 3.11, 3.45, 3.39, 2.25, 1.55, 1.53], "Si97–Cl235": [2.96, 2.98, 2.94, 2.93, 2.38, 2.06, 2.07], "O107–Hf172": [2.7, 2.79, 2.82, 2.83, 2.92, 2.99, 3.09], "O115–H236": [1.04, 1.59, 2.95, 2.96, 2.58, 2.8, 3.22], "Cl235–H236": [1.76, 1.33, 1.32, 1.31, 1.46, 2.42, 2.47]}}, "r²SCAN": {"distance_along_it_angstrom": [0.0, 0.72, 1.95, 2.4, 3.54, 4.37, 5.31], "uncorrected_energy_eV": [0.0, 0.15, -0.01, 0.1, 0.39, -0.74, -0.89], "lengths_angstrom": {"Si95–H236": [3.19, 3.14, 3.55, 3.18, 2.24, 1.56, 1.53], "Si97–Cl235": [2.96, 2.93, 2.94, 2.87, 2.42, 2.07, 2.08], "O107–Hf172": [2.64, 2.71, 2.74, 2.78, 2.83, 2.89, 3.03], "O115–H236": [1.06, 1.74, 3.0, 2.71, 2.6, 2.79, 3.23], "Cl235–H236": [1.72, 1.31, 1.34, 1.31, 1.45, 2.36, 2.5]}}}, "hydrogen's_vibrations_in_r²SCAN": {"moving_atoms_with_all_others_held": ["H236"], "harmonic_modes_per_cm": {"start": [777, 1285, 2044], "top": ["373i", 406, 1158], "end": [456, 538, 1858]}, "zero_point_energy_to_add_eV": {"barrier": {"H": -0.158, "D": -0.112}, "reverse_barrier": {"H": -0.08, "D": -0.056}, "reaction_energy": {"H": -0.078, "D": -0.055}}}, "rates": {"about": "Estimates as (kT/h) exp(−barrier/kT), with any zero-point term above, and with no entropy or tunnelling. They are for atoms that already lie as at that end, so the supply of a reactant isn't in them. A barrier under 0.15 eV has none, nor has a path with no top between its ends, or an end that is held or that lies over a dip. The isotope ratio is from the harmonic partition functions of the modes above. An error of 0.1 eV is a factor of 18 at 125 °C, and of 6 at 400 °C.", "reverse at 125 °C": {"log10_per_second": {"HSE06": -2.1, "HISS": -3.9, "LC-ωPBE": -5.3, "r²SCAN": -2.1, "r²SCAN+rVV10": -1.9, "RPBE": -0.1}, "spread_in_decades": 5.2, "rate_over_that_with_D_for_every_moving_H": 2.2}, "reverse at 400 °C": {"log10_per_second": {"HSE06": 4.2, "HISS": 3.2, "LC-ωPBE": 2.4, "r²SCAN": 4.2, "r²SCAN+rVV10": 4.4, "RPBE": 5.4}, "spread_in_decades": 3.0, "rate_over_that_with_D_for_every_moving_H": 1.7}}, "electrons_in_HSE06": {"gap of Si, eV": 1.13, "start": {"iao_charges": {"Cl235": -0.45, "H236": 0.34, "Si97": 0.48}, "hirshfeld_spins": {"Si97": 0.5, "Si91": 0.08, "Cl235": 0.08}, "localised orbitals over the valence edge of Si": [{"eV": 0.47, "spin": "up", "filling": 1.0, "largest_shares": {"Si97": 0.4, "Si91": 0.09, "Cl235": 0.09}}, {"eV": 2.31, "spin": "down", "filling": 0.0, "largest_shares": {"Si97": 0.17, "Si91": 0.05, "Cl235": 0.03, "Si82": 0.03}}]}, "top": {"iao_charges": {"Cl235": -0.13, "H236": 0.07, "Si97": 0.62}, "hirshfeld_spins": {"Si97": 0.26, "H236": 0.17, "Cl235": 0.15, "Si91": 0.05}, "localised orbitals over the valence edge of Si": [{"eV": 0.42, "spin": "up", "filling": 1.0, "largest_shares": {"Si97": 0.22, "H236": 0.17, "Cl235": 0.12, "Si91": 0.06}}]}, "end": {"iao_charges": {"Cl235": -0.27, "H236": -0.04, "Si97": 0.82}, "hirshfeld_spins": {"Si87": 0.26, "H236": 0.12, "Si95": 0.1, "Si104": 0.08}, "localised orbitals over the valence edge of Si": [{"eV": 0.76, "spin": "down", "filling": 0.0, "largest_shares": {"Si87": 0.22, "H236": 0.12, "Si104": 0.08, "Si95": 0.07}}]}}, "ends_in_HSE06": {"start": [{"atom": "Cl235", "bonds_angstrom": {}}, {"atom": "H236", "bonds_angstrom": {"O115": 1.041}}, {"atom": "Si97", "bonds_angstrom": {"O107": 1.681, "Si91": 2.317, "Si94": 2.325}, "bond_angles_degrees": [107.8, 111.0, 112.8]}], "end": [{"atom": "Cl235", "bonds_angstrom": {"Si97": 2.072}}, {"atom": "H236", "bonds_angstrom": {"Si95": 1.53}}, {"atom": "Si97", "bonds_angstrom": {"O107": 1.642, "Cl235": 2.072, "Si91": 2.287, "Si94": 2.296}, "bond_angles_degrees": [96.2, 107.0, 108.2, 110.4, 111.8, 122.9]}]}, "near_atoms_in_HSE06_angstrom": {"start": {"H236": [0.4, -1.2, 0.77], "Cl235": [0.72, 0.4, 0.1], "Si95": [-1.01, -0.39, -1.96], "Si104": [-0.24, -2.38, -0.89], "O115": [0.12, -2.2, 0.81], "O112": [-2.19, 1.82, 0.5], "Si101": [-2.62, 0.9, -0.79], "O154": [-0.13, 1.49, 2.78], "O113": [0.54, 3.29, 0.56], "O170": [2.37, -1.36, 2.19], "Si86": [0.35, 1.0, -3.39], "Si97": [3.34, 1.25, -0.97], "O185": [0.03, -0.9, 3.65], "Hf214": [1.25, 2.73, 2.31], "Hf134": [0.74, -2.64, 2.86], "Si94": [1.82, 2.45, -2.25], "O223": [2.99, 1.45, 2.18], "Si138": [3.11, -0.03, 2.86], "O107": [4.37, 2.35, -0.22], "Si91": [4.54, -0.3, -2.21], "Hf178": [3.95, -2.7, 1.67], "Si81": [3.11, 3.77, -3.66], "Hf172": [4.89, 3.12, 2.31], "Si82": [-5.07, 1.07, -3.62], "Si98": [5.46, 3.53, -0.73]}, "top, those over 0.1 Å from the start": {"H236": [0.0, 0.0, 0.0], "Cl235": [1.43, 0.24, -0.08], "Si104": [-0.25, -2.4, -0.73], "O115": [0.08, -2.43, 0.88], "O154": [-0.03, 1.41, 2.69], "O113": [0.64, 3.15, 0.51], "Si97": [3.28, 1.29, -1.17], "Hf134": [0.72, -2.61, 2.75], "Si94": [1.76, 2.52, -2.38], "O107": [4.29, 2.3, -0.34]}, "end, those over 0.1 Å from the start": {"H236": [-0.08, 0.44, -0.62], "Cl235": [2.27, -0.14, -0.12], "Si95": [-0.89, -0.24, -1.73], "Si104": [-0.23, -2.39, -0.72], "O115": [0.12, -2.4, 0.89], "O154": [-0.04, 1.4, 2.7], "O113": [0.71, 3.06, 0.48], "O170": [2.38, -1.37, 2.33], "Si86": [0.28, 0.99, -3.48], "Si97": [3.29, 1.21, -1.32], "Si94": [1.74, 2.49, -2.43], "O223": [3.03, 1.46, 2.28], "O107": [4.22, 2.23, -0.44], "Si91": [4.6, -0.34, -2.38], "Hf172": [4.86, 3.13, 2.45], "Si82": [-5.02, 1.07, -3.7], "Si98": [5.32, 3.45, -0.77]}}, "other_routes_in_r²SCAN": ["Its top lies 1.14 eV under the given one's, and in it Si94–Si97 also breaks, Si104–Cl235 also breaks, Cl235–H236 doesn't change as named and Si95–Si104 also forms.", "Its start relaxed to the end's bonds, or most of the way."], "run_times": ["r²SCAN relaxation in our DFT code (234 atoms): 97 s on 16 vCPUs (AMD EPYC).", "r²SCAN single point with a search for lower states in our DFT code, 6 runs (233 to 235 atoms): 191 to 392 s each on 16 vCPUs (AMD EPYC, Intel Xeon, Intel Xeon 6975P-C).", "sketches of the reaction's routes from a model of springs: 5 s on 2 vCPUs (AMD EPYC).", "searches for saddles and their ends with a learned potential, and not DFT (235 atoms): 60 s on one shared H100.", "r²SCAN single point in our DFT code, 4 runs (235 atoms): 105 to 141 s each on 16 vCPUs (AMD EPYC, Intel Xeon).", "r²SCAN relaxation of a reaction's end in our DFT code, 13 runs (233 to 235 atoms): 117 to 1,308 s each on 16 vCPUs (AMD EPYC, Intel Xeon, Intel Xeon 6975P-C).", "r²SCAN elastic band in our DFT code, 2 runs (235 atoms): 3,365 to 4,105 s each on 32 vCPUs (Intel Xeon).", "HSE06 relaxation in our DFT code (234 atoms): 419 s on 16 vCPUs (AMD EPYC).", "HSE06 single point with a search for lower states in our DFT code (234 atoms): 46 s on one H200.", "HSE06 relaxation of a reaction's end in our DFT code, 2 runs (233 to 235 atoms): 2,540 to 3,823 s each on 16 vCPUs (Intel Xeon 6975P-C, Intel Xeon Platinum 8488C).", "HSE06 relaxation of a reaction's end in our DFT code, 3 runs (234 to 235 atoms): 18 to 27 s each on one H100.", "HSE06 elastic band in our DFT code (235 atoms): 291 s on one H100.", "HSE06 single point with a search for lower states in our DFT code, 4 runs (234 to 235 atoms): 44 to 49 s each on one H100.", "HSE06 single point with a search for lower states in our DFT code (233 atoms): 1,477 s on 32 vCPUs (AMD EPYC 9755).", "HISS single point with a search for lower states in our DFT code, 5 runs (234 to 235 atoms): 58 to 94 s each on one H100.", "HISS single point with a search for lower states in our DFT code (233 atoms): 1,859 s on 32 vCPUs (AMD EPYC 9755).", "RPBE single point with a search for lower states in our DFT code, 6 runs (233 to 235 atoms): 85 to 620 s each on 16 vCPUs (AMD EPYC, Intel Xeon, Intel Xeon Platinum 8488C).", "r²SCAN+rVV10 single point with a search for lower states in our DFT code, 6 runs (233 to 235 atoms): 193 to 676 s each on 16 vCPUs (AMD EPYC, Intel Xeon).", "LC-ωPBE single point with a search for lower states in our DFT code, 4 runs (234 to 235 atoms): 95 to 124 s each on one H100.", "LC-ωPBE single point with a search for lower states in our DFT code (234 atoms): 92 s on one H200.", "LC-ωPBE single point with a search for lower states in our DFT code (233 atoms): 5,425 s on 32 vCPUs (Intel Xeon).", "r²SCAN displacements of hydrogen in our DFT code, 3 runs (235 atoms): 312 to 756 s each on 16 vCPUs (AMD EPYC, Intel Xeon)."]}